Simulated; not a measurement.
{"formula": "Ba3Ag4Au4", "space_group": "Immm", "property": "relaxed structure and formation energy", "method": {"name": "r²SCAN", "program": "dft", "known_error": "On alloys and other crystals with few anions or none in our tests, it missed measured formation enthalpies by 0.05 eV per atom and volumes by 1.5% on average. Its competing phases and elements may have used any of our builds. Put on one zero, their energies agreed within 0.13 meV per atom in nine of ten, but about one magnetic run in fifty ended in another state."}, "notes": ["A learned potential took the relaxation's first steps, and DFT finished it. No distortion of lower symmetry was looked for, except any that an order of spins or orbitals brings, so the crystal may be unstable against one.", "The values with spin–orbit coupling rest on a further run, with no atom moved. All the others leave it out.", "The hull is built from a list of measured and predicted phases of these elements, in the same method. Most of those were relaxed by a learned potential and then loosely by DFT, which in a few left the potential's cell as it was.", "In our tests the cohesive energies of 22 transition metals missed by 0.4 eV per atom on average, and a compound carries its elements' errors in proportion.", "The states at the Fermi level are averaged over about 0.1 eV.", "A label such as Ba1 counts that element's sites, in the structure's order.", "The formation energy is relative to bcc Ba, fcc Ag and fcc Au.", "Our list of phases has no other structure of this formula, so none was compared."], "structure": {"cell": {"a": 4.365, "b": 4.648, "c": 29.227}, "sites": [["Ba", "2a", 0, 0, 0], ["Ba", "4j", 0.5, 0, 0.3512], ["Ag", "4i", 0, 0, 0.2523], ["Ag", "4j", 0.5, 0, 0.0984], ["Au", "4i", 0, 0, 0.452], ["Au", "4j", 0.5, 0, 0.192]], "relaxed_in": "r²SCAN", "before_relaxation": {"source": "a calculated one from the Alexandria database", "space_group": "Immm", "cell": {"a": 4.39, "b": 4.72, "c": 29.573}, "sites": [["Ba", "2a", 0, 0, 0], ["Ba", "4j", 0.5, 0, 0.3504], ["Ag", "4i", 0, 0, 0.2527], ["Ag", "4j", 0.5, 0, 0.0982], ["Au", "4i", 0, 0, 0.4521], ["Au", "4j", 0.5, 0, 0.1918]]}}, "values": {"formation_energy_eV_per_atom": -0.507, "energy_above_hull_meV_per_atom": 35, "cohesive_energy_eV_per_atom": 3.35, "band_gap_eV": 0.0, "states_at_fermi_level_per_eV_per_atom": 0.31, "unenhanced_sommerfeld_coefficient_mJ_per_K2_per_mol_of_atoms": 0.73, "density_g_per_cm3": 9.14, "volume_Å3_per_atom": 26.95, "magnetic_order": "none", "formation_energy_with_spin_orbit_eV_per_atom": -0.5, "band_gap_with_spin_orbit_eV": 0.0, "states_at_fermi_level_with_spin_orbit_per_eV_per_atom": 0.31, "dimensions_of_bonding": 3, "is_polar": false, "nearest_neighbours_Å": {"Ag–Au": 2.74, "Ba–Au": 3.43}, "neighbours": {"Ba1": "8 Au at 3.48 Å and 4 Ag at 3.61 Å", "Ba2": "6 Au (4 at 3.43 and 2 at 3.67 Å) and 8 Ag (4 at 3.51, 2 at 3.62 and 2 at 3.81 Å)", "Ag1": "4 Au (2 at 2.81 and 2 at 2.84 Å), 4 Ag at 3.19 Å and 4 Ba (2 at 3.62 and 2 at 3.81 Å)", "Ag2": "3 Au (1 at 2.74 and 2 at 2.75 Å) and 6 Ba (4 at 3.51 and 2 at 3.61 Å)", "Au1": "2 Ag at 2.75 Å, 1 Au at 2.80 Å and 6 Ba (4 at 3.48 and 2 at 3.67 Å)", "Au2": "5 Ag (1 at 2.74, 2 at 2.81 and 2 at 2.84 Å) and 4 Ba at 3.43 Å"}, "lowest_mixture_of_other_formulas": [{"formula": "Ba2AgAu3", "space_group": "Fmmm", "share_of_atoms": 0.645, "formation_energy_eV_per_atom": -0.703, "structure_is_from": "Alexandria"}, {"formula": "BaAg13", "space_group": "Fm-3c", "share_of_atoms": 0.231, "formation_energy_eV_per_atom": -0.075, "structure_is_by_analogy": true}, {"formula": "BaAgAu", "space_group": "P-6m2", "share_of_atoms": 0.124, "formation_energy_eV_per_atom": -0.58, "structure_is_from": "OQMD"}], "energy_above_that_mixture_meV_per_atom": 35}, "notes_on_the_results": {"notes": ["The relaxed crystal is itself among the listed phases, one from Alexandria.", "No lower state came from starting with parallel spins."]}, "run_times": {"relaxation_and_ground_state": ["The learned potential PET-MAD, first guess at the structure, which DFT may not use (11 atoms): 19 s on 4 vCPUs (Intel Xeon).", "r²SCAN single point, 5 runs (11 atoms): from 13 s (120 k-points, light settings) to 30 s (288 k-points) on 4 vCPUs (AMD EPYC), summing to 1.7 min.", "r²SCAN relaxation (11 atoms, 144 k-points, 5 steps): 13 s on 16 vCPUs (AMD EPYC).", "r²SCAN single point with band energies (11 atoms, 144 k-points, bands at 156 k-points): 21 s on 16 vCPUs (AMD EPYC).", "r²SCAN single point with density of states (11 atoms, 81 k-points, 648-point k-mesh for the density of states): 18 s on 16 vCPUs (AMD EPYC).", "r²SCAN+SOC single point with density of states (11 atoms, 81 k-points, 648-point k-mesh for the density of states): 37 s on 16 vCPUs (AMD EPYC).", "Together these used 32 vCPU-minutes."]}}